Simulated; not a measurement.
{"formula": "C2H6ClN5O4", "space_group": "P-1", "property": "orbital make-up of the electronic states", "method": {"name": "r²SCAN+rVV10, with Löwdin's projections of the states", "program": "our DFT code", "known_error": "In our tests on 61 crystals, our DFT code and VASP agreed within 0.05 eV on a centre and 1 point on a share nine times in ten, but another choice of orbitals often changes a share by 10 to 60% of itself, and typically moves a centre by 0.1 eV, or by 0.3 for an early metal's d and 0.7 for a metal's p."}, "notes": ["Our DFT code projects the states on free atoms' orbitals, made orthogonal by Löwdin's method, and our own script averages over energy, so counts and shares are approximate.", "A shell's centre is the mean energy of the middle 80% of its filled states, over all its element's atoms, and its marks are the means around their 10% and 90% points. Its count includes its share of the bonds, so a formally empty shell has one too.", "Energies are from the valence-band top, and states are counted down to −12 eV. A shell may have gaps between its marks, so its centre is a mean and needn't be a level. Weight in a distant band can pull a mark far out, and the centre too.", "The shares of the highest filled and the lowest empty state are means over any states that are degenerate with them. Those within 0.3 eV can differ, since a flatter band nearby can outweigh that state.", "The remaining notes are on the crystal's structure and ground state.", "In a crystal of molecules, the gap in r²SCAN+rVV10 was typically 35 to 45% narrower than by G₀W₀ in our tests."], "caution": "Some of these results are doubtful; see the notes after them.", "values": {"filled_shells": {"C 2p": {"electrons_per_atom": 1.9, "centre_eV": -7.09, "lower_mark_eV": -10.8, "upper_mark_eV": -3.1}, "H 1s": {"electrons_per_atom": 0.4, "centre_eV": -8.4, "lower_mark_eV": -10.7, "upper_mark_eV": -6.7}, "O 2p": {"electrons_per_atom": 4.7, "centre_eV": -4.5, "lower_mark_eV": -9.1, "upper_mark_eV": -2.2}, "N 2p": {"electrons_per_atom": 3.6, "centre_eV": -5.84, "lower_mark_eV": -10.3, "upper_mark_eV": -1.1}, "Cl 3p": {"electrons_per_atom": 1.4, "centre_eV": -9.09, "lower_mark_eV": -9.6, "upper_mark_eV": -7.3}}, "shares_within_0.3_eV_of_the_valence_band_top_percent": {"N 2p": 88, "C 2p": 9, "O 2p": 1, "the rest": 2}, "shares_within_0.3_eV_of_the_conduction_band_bottom_percent": {"N 2p": 42, "C 2p": 40, "H 1s": 3, "O 2p": 2, "the rest": 13}, "shares_of_the_highest_filled_state_percent": {"N 2p": 88, "C 2p": 9, "O 2p": 1, "the rest": 2}, "shares_of_the_lowest_empty_state_percent": {"H 1s": 28, "O 2p": 17, "N 2p": 6, "C 2p": 4, "the rest": 45}}, "structure": {"cell": {"a": 5.27, "b": 7.562, "c": 8.894, "alpha": 74.66, "beta": 83.62, "gamma": 83.74}, "sites": [["C", "2i", 0.0078, 0.1045, 0.1895], ["C", "2i", 0.2154, 0.9374, 0.3867], ["H", "2i", 0.0717, 0.1734, 0.7053], ["H", "2i", 0.181, 0.7063, 0.9722], ["H", "2i", 0.2051, 0.335, 0.1801], ["H", "2i", 0.2457, 0.6664, 0.4998], ["H", "2i", 0.2815, 0.9258, 0.9294], ["H", "2i", 0.4355, 0.8049, 0.5583], ["O", "2i", 0.2268, 0.4575, 0.9139], ["O", "2i", 0.2376, 0.3877, 0.6688], ["O", "2i", 0.382, 0.5448, 0.2457], ["O", "2i", 0.4328, 0.1758, 0.8781], ["N", "2i", 0.0316, 0.9352, 0.2889], ["N", "2i", 0.1458, 0.8427, 0.9259], ["N", "2i", 0.175, 0.2011, 0.227], ["N", "2i", 0.2773, 0.7937, 0.5056], ["N", "2i", 0.307, 0.0994, 0.3521], ["Cl", "2i", 0.3799, 0.3697, 0.8039]], "relaxed_in": "r²SCAN+rVV10", "starting_structure": "a measured one from the Crystallography Open Database"}, "ground_state": {"method": "r²SCAN+rVV10", "program": "our DFT code", "energy_above_hull_meV_per_atom": 556, "magnetic_order": "none"}, "notes_on_the_results": {"notes": ["What a shell has below the lowest energy that is counted, as in the 2s bands of N, O and F, is left out, so its count can be short. That limit may run through a band here, so the marks and centres of C 2p, H 1s and N 2p may depend on it.", "The rest of the states lies in shells that aren't named, such as most elements' outer s, or in no orbital, as between the atoms. At the lowest empty state it is so large that the named shells are a poor description."]}, "run_times": {"this_property": ["Our DFT code, r²SCAN+rVV10 single point with density of states (36 atoms, 60 k-points, 616-point k-mesh for the density of states): 64 s on 16 vCPUs (AMD EPYC)."]}}